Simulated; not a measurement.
{"material": "Zn₀.₂₅Cd₀.₅Mg₀.₂₅S/GaAs on GaAs(110)", "family": "junctions between semiconductors of different families", "design": {"substrate": "GaAs", "face": "110", "first": "Zn0.25Cd0.5Mg0.25S", "second": "GaAs"}, "junction": "Zn₀.₂₅Cd₀.₅Mg₀.₂₅S/GaAs on GaAs(110)", "substrate": "GaAs", "face": "110", "method": "VASP. Each layer is strained to the substrate's lattice and relaxed in r²SCAN+rVV10. Its band edges are HSE06's, plus the shift that spin–orbit coupling gives the valence edge in r²SCAN. A superlattice of the two, relaxed in r²SCAN, lines them up. An alloy's conduction edge is the centre of its lowest unfolded valley. Its valence edge comes from the centre of its cell's three top levels, split again by the standard three-band formula, with its parents' calculated splitting under this strain and the cell's own strength of spin–orbit coupling.", "check_against_measurements": {"summary": "Against 14 measured junctions between families, the barrier for holes missed by 0.38 eV on average and by up to 0.75. Ten have germanium or its tin alloy as one side, six of them from one laboratory, and all ten steps came out too large in size. Only two join a III–V to a II–VI, and both came out about 0.2 eV too small. The other two, with silicon and copper chloride, came out 0.6 eV too small, and silicon-rich layers were left out of these rules after that was seen. Ten were measured on (001), where the offset depends on the interface's make-up, and all were calculated on (110). Barriers for electrons missed by 0.34 on average, their changes were no better than predicting none, and the gaps weren't scored.", "properties": {"barrier for holes": {"bar": "missed, with values 0.38 eV off on average against a bar of 0.34, though its error in a change is 0.17 where predicting no change has 0.49", "least_change_taken_as_resolved": "0.65 eV"}}, "failed": {"barrier for electrons": "an error in a change of 0.34 eV, against a bar of 0.17 and 0.33 for predicting no change"}}, "limits": "The atoms are at rest and the interfaces abrupt. Each layer is taken as coherent and uniform, whether or not it could be grown so. This method's gaps are mostly too small, by up to about 0.3 eV in cubic III–V compounds, 0.5 in cubic II–VI ones and 0.9 in ZnO, so it can close a narrow gap that is really open. Real interfaces between families mix and dope each other, which is left out. Against the centre of the top levels in cells of 256 atoms, in r²SCAN without spin–orbit coupling, an alloy's valence edge was mostly within 0.04 eV, but up to 0.12 too low in alloys of very unlike anions, whose highest, partly localised level lay up to 0.18 above it. The small cell also mixes the valleys, so the conduction edge can lie 0.3 eV above the cell's lowest level, and is then uncertain by about 0.1.", "definition": "A barrier is the step in energy that a carrier meets in passing from the first layer into the second, as the mean of the superlattice's two interfaces. For electrons it is the second layer's conduction edge less the first's, and for holes the first layer's valence edge less the second's.", "barriers_eV": {"HSE06": {"electrons": 0.149, "holes": -1.59}, "HSE06 with spin–orbit coupling": {"electrons": 0.149, "holes": -1.687}}, "alignment_as_calculated": "of type II, with electrons in the first layer and holes in the second, whose edges lie 1.15 eV apart, though its smaller barrier is near enough to zero for the method's error to change the type", "first_layer": {"material": "Zn0.25Cd0.5Mg0.25S", "cell": "one special quasirandom structure of 32 atoms", "unstrained_a_by_Vegards_law_A": 5.686, "mean_strain_in_plane_percent": -0.62, "strain_along_growth_axis_percent": 0.33, "mean_tensile_stress_in_plane_GPa": -0.7, "mean_bond_lengths_A": {"Cd–S": 2.527, "Mg–S": 2.429, "Zn–S": 2.347}, "band_gap_eV": {"HSE06": 2.853, "HSE06 with spin–orbit coupling": 2.842}, "HSE06_valleys_above_conduction_edge_eV": {"Γ": [0.0], "X": [1.62, 1.63, 1.53], "L": [1.69, 1.7, 1.66, 1.64], "Δ": [1.76, 1.76, 1.69]}, "splitting_of_top_two_valence_bands_from_its_parents_under_this_strain_eV": 0.026, "small_cells_own_highest_level_above_the_valence_edge_eV": 0.029, "structure_before_relaxing": {"cell_A": [[7.992, 0.0, 0.0], [0.0, 11.302, 0.0], [0.0, 0.0, 8.071]], "symbols": ["Zn", "S", "Zn", "S", "Mg", "S", "Cd", "S", "Cd", "S", "Zn", "S", "Mg", "S", "Zn", "S", "Cd", "S", "Cd", "S", "Mg", "S", "Cd", "S", "Cd", "S", "Mg", "S", "Cd", "S", "Cd", "S"], "positions_A": [[0.0, 0.0, 1.009], [0.0, 1.413, 3.027], [1.998, 2.826, 3.027], [1.998, 4.238, 1.009], [0.0, 0.0, 5.044], [0.0, 1.413, 7.062], [1.998, 2.826, 7.062], [1.998, 4.238, 5.044], [0.0, 5.651, 1.009], [0.0, 7.064, 3.027], [1.998, 8.476, 3.027], [1.998, 9.889, 1.009], [0.0, 5.651, 5.044], [0.0, 7.064, 7.062], [1.998, 8.476, 7.062], [1.998, 9.889, 5.044], [3.996, 0.0, 1.009], [3.996, 1.413, 3.027], [5.994, 2.826, 3.027], [5.994, 4.238, 1.009], [3.996, 0.0, 5.044], [3.996, 1.413, 7.062], [5.994, 2.826, 7.062], [5.994, 4.238, 5.044], [3.996, 5.651, 1.009], [3.996, 7.064, 3.027], [5.994, 8.476, 3.027], [5.994, 9.889, 1.009], [3.996, 5.651, 5.044], [3.996, 7.064, 7.062], [5.994, 8.476, 7.062], [5.994, 9.889, 5.044]]}, "structure_after_relaxing": {"cell_A": [[7.992, 0.0, 0.0], [0.0, 11.302, 0.0], [0.0, 0.0, 8.068]], "symbols": ["Zn", "S", "Zn", "S", "Mg", "S", "Cd", "S", "Cd", "S", "Zn", "S", "Mg", "S", "Zn", "S", "Cd", "S", "Cd", "S", "Mg", "S", "Cd", "S", "Cd", "S", "Mg", "S", "Cd", "S", "Cd", "S"], "positions_A": [[0.056, -0.05, 1.038], [0.127, 1.318, 2.96], [1.971, 2.761, 3.022], [1.992, 4.117, 1.131], [0.055, -0.031, 5.016], [0.016, 1.2, 7.126], [1.97, 2.795, 7.054], [1.927, 4.149, 4.912], [0.052, 5.727, 1.041], [0.064, 7.18, 3.1], [1.967, 8.534, 3.034], [1.878, 9.77, 1.01], [0.054, 5.686, 5.014], [0.124, 7.101, 6.994], [1.965, 8.53, 7.052], [1.987, 9.789, 5.044], [3.939, -0.052, 1.044], [3.875, 1.428, 3.092], [6.026, 2.765, 3.028], [5.988, 4.273, 1.008], [3.94, -0.06, 5.014], [3.994, 1.311, 6.998], [6.034, 2.778, 7.053], [6.05, 4.313, 5.039], [3.93, 5.722, 1.038], [3.938, 7.279, 3.021], [6.035, 8.532, 3.042], [6.113, 9.949, 1.082], [3.93, 5.698, 5.005], [3.876, 7.193, 7.056], [6.028, 8.545, 7.05], [6.001, 9.979, 4.969]]}}, "second_layer": {"material": "GaAs", "cell": "four atoms", "unstrained_a_by_Vegards_law_A": 5.651, "mean_strain_in_plane_percent": 0.0, "strain_along_growth_axis_percent": -0.0, "mean_tensile_stress_in_plane_GPa": -0.0, "mean_bond_lengths_A": {"Ga–As": 2.447}, "band_gap_eV": {"HSE06": 1.412, "HSE06 with spin–orbit coupling": 1.304}, "HSE06_valleys_above_conduction_edge_eV": {"Γ": [-0.0], "L": [0.35, 0.35, 0.35, 0.35], "Δ": [0.62, 0.62, 0.62], "X": [0.65, 0.65, 0.65]}, "r2SCAN_splitting_of_top_two_valence_bands_eV": 0.0, "structure_before_relaxing": {"cell_A": [[3.996, 0.0, 0.0], [0.0, 5.651, 0.0], [0.0, 0.0, 3.996]], "symbols": ["Ga", "As", "Ga", "As"], "positions_A": [[0.0, 0.0, 0.999], [0.0, 1.413, 2.997], [1.998, 2.826, 2.997], [1.998, 4.238, 0.999]]}, "structure_after_relaxing": {"cell_A": [[3.996, 0.0, 0.0], [0.0, 5.651, 0.0], [0.0, 0.0, 3.996]], "symbols": ["Ga", "As", "Ga", "As"], "positions_A": [[0.0, 0.0, 0.999], [0.0, 1.413, 2.997], [1.998, 2.826, 2.997], [1.998, 4.238, 0.999]]}}, "superlattice_before_relaxing": {"cell_A": [[7.992, 0.0, 0.0], [0.0, 11.302, 0.0], [0.0, 0.0, 32.119]], "symbols": ["Zn", "S", "Zn", "S", "Mg", "S", "Cd", "S", "Cd", "S", "Zn", "S", "Mg", "S", "Zn", "S", "Cd", "S", "Cd", "S", "Mg", "S", "Cd", "S", "Cd", "S", "Mg", "S", "Cd", "S", "Cd", "S", "Zn", "S", "Zn", "S", "Mg", "S", "Cd", "S", "Cd", "S", "Zn", "S", "Mg", "S", "Zn", "S", "Cd", "S", "Cd", "S", "Mg", "S", "Cd", "S", "Cd", "S", "Mg", "S", "Cd", "S", "Cd", "S", "Ga", "As", "Ga", "As", "Ga", "As", "Ga", "As", "Ga", "As", "Ga", "As", "Ga", "As", "Ga", "As", "Ga", "As", "Ga", "As", "Ga", "As", "Ga", "As", "Ga", "As", "Ga", "As", "Ga", "As", "Ga", "As", "Ga", "As", "Ga", "As", "Ga", "As", "Ga", "As", "Ga", "As", "Ga", "As", "Ga", "As", "Ga", "As", "Ga", "As", "Ga", "As", "Ga", "As", "Ga", "As", "Ga", "As", "Ga", "As", "Ga", "As", "Ga", "As"], "positions_A": [[0.056, 11.252, 1.038], [0.127, 1.318, 2.96], [1.971, 2.761, 3.022], [1.992, 4.117, 1.131], [0.055, 11.271, 5.016], [0.016, 1.2, 7.126], [1.97, 2.795, 7.054], [1.927, 4.149, 4.912], [0.052, 5.727, 1.041], [0.064, 7.18, 3.1], [1.967, 8.534, 3.034], [1.878, 9.77, 1.01], [0.054, 5.686, 5.014], [0.124, 7.101, 6.994], [1.965, 8.53, 7.052], [1.987, 9.789, 5.044], [3.939, 11.25, 1.044], [3.875, 1.428, 3.092], [6.026, 2.765, 3.028], [5.988, 4.273, 1.008], [3.94, 11.242, 5.014], [3.994, 1.311, 6.998], [6.034, 2.778, 7.053], [6.05, 4.313, 5.039], [3.93, 5.722, 1.038], [3.938, 7.279, 3.021], [6.035, 8.532, 3.042], [6.113, 9.949, 1.082], [3.93, 5.698, 5.005], [3.876, 7.193, 7.056], [6.028, 8.545, 7.05], [6.001, 9.979, 4.969], [0.056, 11.252, 9.106], [0.127, 1.318, 11.028], [1.971, 2.761, 11.09], [1.992, 4.117, 9.198], [0.055, 11.271, 13.084], [0.016, 1.2, 15.194], [1.97, 2.795, 15.122], [1.927, 4.149, 12.98], [0.052, 5.727, 9.109], [0.064, 7.18, 11.168], [1.967, 8.534, 11.102], [1.878, 9.77, 9.078], [0.054, 5.686, 13.082], [0.124, 7.101, 15.062], [1.965, 8.53, 15.12], [1.987, 9.789, 13.112], [3.939, 11.25, 9.112], [3.875, 1.428, 11.16], [6.026, 2.765, 11.096], [5.988, 4.273, 9.076], [3.94, 11.242, 13.082], [3.994, 1.311, 15.066], [6.034, 2.778, 15.121], [6.05, 4.313, 13.107], [3.93, 5.722, 9.106], [3.938, 7.279, 11.089], [6.035, 8.532, 11.11], [6.113, 9.949, 9.15], [3.93, 5.698, 13.073], [3.876, 7.193, 15.124], [6.028, 8.545, 15.118], [6.001, 9.979, 13.037], [0.0, 0.0, 17.135], [0.0, 1.413, 19.133], [1.998, 2.826, 19.133], [1.998, 4.238, 17.135], [0.0, 0.0, 21.131], [0.0, 1.413, 23.129], [1.998, 2.826, 23.129], [1.998, 4.238, 21.131], [0.0, 0.0, 25.127], [0.0, 1.413, 27.124], [1.998, 2.826, 27.124], [1.998, 4.238, 25.127], [0.0, 0.0, 29.122], [0.0, 1.413, 31.12], [1.998, 2.826, 31.12], [1.998, 4.238, 29.122], [0.0, 5.651, 17.135], [0.0, 7.064, 19.133], [1.998, 8.476, 19.133], [1.998, 9.889, 17.135], [0.0, 5.651, 21.131], [0.0, 7.064, 23.129], [1.998, 8.476, 23.129], [1.998, 9.889, 21.131], [0.0, 5.651, 25.127], [0.0, 7.064, 27.124], [1.998, 8.476, 27.124], [1.998, 9.889, 25.127], [0.0, 5.651, 29.122], [0.0, 7.064, 31.12], [1.998, 8.476, 31.12], [1.998, 9.889, 29.122], [3.996, 0.0, 17.135], [3.996, 1.413, 19.133], [5.994, 2.826, 19.133], [5.994, 4.238, 17.135], [3.996, 0.0, 21.131], [3.996, 1.413, 23.129], [5.994, 2.826, 23.129], [5.994, 4.238, 21.131], [3.996, 0.0, 25.127], [3.996, 1.413, 27.124], [5.994, 2.826, 27.124], [5.994, 4.238, 25.127], [3.996, 0.0, 29.122], [3.996, 1.413, 31.12], [5.994, 2.826, 31.12], [5.994, 4.238, 29.122], [3.996, 5.651, 17.135], [3.996, 7.064, 19.133], [5.994, 8.476, 19.133], [5.994, 9.889, 17.135], [3.996, 5.651, 21.131], [3.996, 7.064, 23.129], [5.994, 8.476, 23.129], [5.994, 9.889, 21.131], [3.996, 5.651, 25.127], [3.996, 7.064, 27.124], [5.994, 8.476, 27.124], [5.994, 9.889, 25.127], [3.996, 5.651, 29.122], [3.996, 7.064, 31.12], [5.994, 8.476, 31.12], [5.994, 9.889, 29.122]]}, "superlattice_after_relaxing": {"cell_A": [[7.992, 0.0, 0.0], [0.0, 11.302, 0.0], [0.0, 0.0, 32.119]], "symbols": ["Zn", "S", "Zn", "S", "Mg", "S", "Cd", "S", "Cd", "S", "Zn", "S", "Mg", "S", "Zn", "S", "Cd", "S", "Cd", "S", "Mg", "S", "Cd", "S", "Cd", "S", "Mg", "S", "Cd", "S", "Cd", "S", "Zn", "S", "Zn", "S", "Mg", "S", "Cd", "S", "Cd", "S", "Zn", "S", "Mg", "S", "Zn", "S", "Cd", "S", "Cd", "S", "Mg", "S", "Cd", "S", "Cd", "S", "Mg", "S", "Cd", "S", "Cd", "S", "Ga", "As", "Ga", "As", "Ga", "As", "Ga", "As", "Ga", "As", "Ga", "As", "Ga", "As", "Ga", "As", "Ga", "As", "Ga", "As", "Ga", "As", "Ga", "As", "Ga", "As", "Ga", "As", "Ga", "As", "Ga", "As", "Ga", "As", "Ga", "As", "Ga", "As", "Ga", "As", "Ga", "As", "Ga", "As", "Ga", "As", "Ga", "As", "Ga", "As", "Ga", "As", "Ga", "As", "Ga", "As", "Ga", "As", "Ga", "As", "Ga", "As", "Ga", "As"], "positions_A": [[0.038, 11.22, 0.99], [0.12, 1.162, 3.002], [1.971, 2.596, 2.997], [1.997, 3.964, 1.075], [0.047, 11.093, 5.03], [0.016, 1.048, 7.114], [1.974, 2.644, 7.007], [1.92, 4.014, 4.871], [0.047, 5.615, 0.993], [0.052, 7.033, 3.102], [1.966, 8.37, 3.054], [1.889, 9.726, 1.068], [0.048, 5.55, 5.015], [0.124, 6.942, 7.006], [1.968, 8.368, 7.052], [1.99, 9.632, 5.054], [3.966, 11.235, 0.98], [3.875, 1.274, 3.136], [6.023, 2.597, 3.018], [5.996, 4.083, 0.961], [3.945, 11.078, 5.036], [4.0, 1.155, 7.01], [6.037, 2.633, 7.024], [6.053, 4.17, 5.008], [3.947, 5.605, 0.979], [3.936, 7.118, 3.019], [6.022, 8.38, 2.959], [6.111, 9.816, 0.968], [3.932, 5.552, 5.01], [3.882, 7.037, 7.065], [6.03, 8.394, 7.011], [5.997, 9.808, 4.908], [0.057, 11.097, 9.092], [0.131, 1.152, 11.02], [1.972, 2.604, 11.054], [1.996, 3.958, 9.163], [0.047, 11.1, 13.069], [-0.0, 1.18, 15.105], [1.989, 2.785, 15.143], [1.916, 4.016, 12.918], [0.056, 5.577, 9.136], [0.056, 7.038, 11.197], [1.965, 8.388, 11.096], [1.884, 9.618, 9.072], [0.05, 5.547, 13.117], [0.116, 6.955, 15.149], [1.981, 8.426, 15.148], [1.991, 9.63, 13.101], [3.944, 11.105, 9.137], [3.877, 1.267, 11.204], [6.032, 2.601, 11.074], [5.994, 4.116, 9.059], [3.943, 11.09, 13.136], [3.989, 1.199, 15.138], [5.996, 2.775, 15.168], [6.051, 4.181, 13.054], [3.936, 5.568, 9.12], [3.934, 7.126, 11.106], [6.022, 8.381, 11.083], [6.114, 9.79, 9.122], [3.926, 5.54, 13.089], [3.879, 7.004, 15.192], [6.01, 8.443, 15.153], [5.992, 9.817, 13.016], [0.017, 0.049, 17.168], [0.003, 1.57, 19.096], [1.997, 2.984, 19.164], [1.998, 4.375, 17.176], [-0.002, 0.16, 21.113], [0.001, 1.56, 23.127], [1.997, 2.973, 23.162], [1.997, 4.384, 21.164], [0.003, 0.148, 25.13], [0.002, 1.568, 27.129], [2.0, 2.98, 27.165], [1.998, 4.388, 25.156], [0.002, 0.16, 29.127], [0.007, 1.44, 31.195], [1.981, 2.857, 31.111], [1.995, 4.386, 29.184], [0.016, 5.768, 17.186], [-0.0, 7.231, 19.136], [1.995, 8.641, 19.137], [1.991, 9.933, 17.074], [-0.002, 5.793, 21.12], [-0.001, 7.214, 23.115], [1.997, 8.629, 23.131], [1.997, 10.051, 21.134], [0.002, 5.801, 25.11], [0.002, 7.21, 27.101], [2.002, 8.619, 27.147], [1.999, 10.033, 25.141], [0.003, 5.802, 29.091], [0.005, 7.193, 31.074], [1.984, 8.581, 31.103], [1.999, 10.053, 29.144], [3.968, 0.048, 17.177], [3.989, 1.567, 19.101], [5.991, 2.991, 19.133], [5.989, 4.416, 17.157], [3.997, 0.159, 21.112], [3.995, 1.562, 23.118], [5.994, 2.972, 23.15], [5.993, 4.376, 21.149], [3.994, 0.147, 25.112], [3.997, 1.568, 27.098], [5.995, 2.98, 27.142], [5.995, 4.391, 25.14], [3.998, 0.157, 29.085], [4.004, 1.529, 31.078], [6.025, 2.869, 31.087], [6.003, 4.382, 29.155], [3.975, 5.775, 17.194], [3.993, 7.233, 19.147], [5.993, 8.638, 19.18], [5.99, 10.016, 17.194], [3.996, 5.795, 21.13], [3.996, 7.216, 23.125], [5.995, 8.629, 23.155], [5.994, 10.048, 21.167], [3.995, 5.8, 25.119], [3.997, 7.199, 27.12], [5.993, 8.617, 27.141], [5.994, 10.039, 25.15], [3.999, 5.807, 29.132], [4.001, 7.234, 31.102], [6.018, 8.593, 31.077], [5.997, 10.052, 29.124]]}, "run_times": ["r²SCAN+rVV10 relaxation of a strained layer in VASP, 2 runs (4 to 32 atoms): 31 to 2,718 s each on 16 vCPUs (AMD EPYC, Intel Xeon).", "r²SCAN and HSE06 levels of a strained layer in VASP, 2 runs (4 to 32 atoms): 118 to 1,089 s each on 16 vCPUs (AMD EPYC, Intel Xeon).", "r²SCAN levels of a strained layer, without and with spin–orbit coupling, in VASP, 2 runs (4 to 32 atoms): 30 to 622 s each on 16 vCPUs (AMD EPYC, Intel Xeon).", "r²SCAN relaxation of the superlattice in VASP (128 atoms): 2,373 s on 60 vCPUs (Intel Xeon)."]}